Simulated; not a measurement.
{"formula": "C10H14O5", "space_group": "Cc", "property": "orbital make-up of the electronic states", "method": {"name": "r²SCAN+rVV10, with Löwdin's projections of the states", "program": "our DFT code", "known_error": "In our tests on 61 crystals, our DFT code and VASP agreed within 0.05 eV on a centre and 1 point on a share nine times in ten, but another choice of orbitals often changes a share by 10 to 60% of itself, and typically moves a centre by 0.1 eV, or by 0.3 for an early metal's d and 0.7 for a metal's p."}, "notes": ["Our DFT code projects the states on free atoms' orbitals, made orthogonal by Löwdin's method, and our own script averages over energy, so counts and shares are approximate.", "A shell's centre is the mean energy of the middle 80% of its filled states, over all its element's atoms, and its marks are the means around their 10% and 90% points. Its count includes its share of the bonds, so a formally empty shell has one too.", "What a shell has below the lowest energy that is counted, as in the 2s bands of N, O and F, is left out, so its count can be short.", "Energies are from the valence-band top, and states are counted down to −12 eV. A shell may have gaps between its marks, so its centre is a mean and needn't be a level. Weight in a distant band can pull a mark far out, and the centre too.", "The shares of the highest filled and the lowest empty state are means over any states that are degenerate with them. Those within 0.3 eV can differ, since a flatter band nearby can outweigh that state.", "The rest of the states lies in shells that aren't named, such as most elements' outer s, or in no orbital, as between the atoms.", "The remaining notes are on the crystal's structure and ground state.", "In a crystal of molecules, the gap in r²SCAN+rVV10 was typically 35 to 45% narrower than by G₀W₀ in our tests."], "values": {"filled_shells": {"C 2p": {"electrons_per_atom": 2.6, "centre_eV": -4.65, "lower_mark_eV": -8.3, "upper_mark_eV": -1.8}, "H 1s": {"electrons_per_atom": 0.7, "centre_eV": -4.48, "lower_mark_eV": -8.8, "upper_mark_eV": -1.8}, "O 2p": {"electrons_per_atom": 4.4, "centre_eV": -3.47, "lower_mark_eV": -7.1, "upper_mark_eV": -0.6}}, "shares_within_0.3_eV_of_the_valence_band_top_percent": {"O 2p": 60, "C 2p": 31, "H 1s": 5, "the rest": 3}, "shares_within_0.3_eV_of_the_conduction_band_bottom_percent": {"C 2p": 58, "O 2p": 28, "H 1s": 8, "the rest": 6}, "shares_of_the_highest_filled_state_percent": {"O 2p": 59, "C 2p": 33, "H 1s": 6, "the rest": 3}, "shares_of_the_lowest_empty_state_percent": {"C 2p": 57, "O 2p": 28, "H 1s": 10, "the rest": 5}}, "structure": {"cell": {"a": 19.103, "b": 4.556, "c": 11.294, "beta": 106.64}, "sites": [["C", "4a", 0, -0.0158, 0], ["C", "4a", -0.0003, 0.3504, 0.2111], ["C", "4a", 0.0689, 0.1451, 0.0711], ["C", "4a", 0.0693, 0.1975, 0.206], ["C", "4a", 0.1336, 0.3801, 0.2765], ["C", "4a", 0.2123, 0.4998, 0.4706], ["C", "4a", 0.2886, 0.0419, 0.2578], ["C", "4a", 0.3663, 0.1016, 0.6414], ["C", "4a", 0.4294, 0.2942, 0.6358], ["C", "4a", 0.4313, 0.3508, 0.5023], ["H", "4a", 0.0727, 0.3561, 0.0272], ["H", "4a", 0.0704, -0.0152, 0.2519], ["H", "4a", 0.1172, 0.0172, 0.0712], ["H", "4a", 0.197, 0.2701, 0.9555], ["H", "4a", 0.2183, 0.4385, 0.5659], ["H", "4a", 0.2385, -0.0113, 0.6829], ["H", "4a", 0.2623, 0.462, 0.4452], ["H", "4a", 0.2805, 0.0188, 0.8459], ["H", "4a", 0.307, 0.2685, 0.2584], ["H", "4a", 0.3829, 0.4776, 0.4549], ["H", "4a", 0.4261, 0.5052, 0.6806], ["H", "4a", 0.4285, 0.1409, 0.4542], ["H", "4a", 0.4994, 0.2642, 0.0383], ["H", "4a", 0.5005, 0.457, 0.9044], ["O", "4a", 0.0001, 0.4255, 0.7698], ["O", "4a", 0.1544, 0.3158, 0.3968], ["O", "4a", 0.162, 0.431, 0.7304], ["O", "4a", 0.3396, 0.0865, 0.0661], ["O", "4a", 0.3445, 0.1547, 0.7415]], "relaxed_in": "r²SCAN+rVV10", "starting_structure": "a measured one from the Crystallography Open Database"}, "ground_state": {"method": "r²SCAN+rVV10", "program": "our DFT code", "energy_above_hull_meV_per_atom": 179, "magnetic_order": "none"}, "notes_on_the_results": {"notes": ["The remaining notes are on the crystal's structure and ground state.", "Its volume ends 10% smaller than in the measured structure from which it began. The calculation leaves out thermal and zero-point expansion."]}, "run_times": {"this_property": ["Our DFT code, r²SCAN+rVV10 single point with density of states (58 atoms, 108 k-points, 845-point k-mesh for the density of states): 5.8 min on 16 vCPUs (Intel Xeon)."]}}